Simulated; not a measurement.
{"formula": "Fe4CoGe2", "space_group": "R-3m", "property": "optical response and colour of a metal", "method": {"name": "r²SCAN", "program": "dft", "known_error": "In our tests on 21 metals, its reflectance near 633 nm missed the measured one by 4 percentage points in the median, but by 19 to 28 in copper, TiN and AuAl₂, and in an earlier test by 38 in VN."}, "notes": ["The spectrum is that of independent particles, without local fields or spin–orbit coupling. The free electrons' damping isn't calculated, but taken as 0.1 eV. The transitions between bands are smeared by 0.1 eV, and their lifetimes, which would smooth peaks and dips, are left out.", "A reflectance is a flat surface's at normal incidence, and the colour is that of its mirror reflection in daylight. They and ε are means over polarisations. The film is free-standing and has that mean ε, and the sunlight is AM1.5G. The sphere is far smaller than the wavelength, and a value for a range is a mean over photon energy.", "These are the figures of the magnetic order that is given, and can change much with that order. The plasma energy and colour can be far off if the moments are false.", "The lowest plasmon is taken as the first energy at which ε₁ rises through zero with an ε₂ under 2, or under 5 if that zero is sharp. The strongest peak of energy loss can lie far higher. Over 8 eV ε₁ often grazes zero, so the plasmon can be many eV wide, and another zero could have counted. Its energy hasn't been tested against measurement.", "The remaining notes are on the crystal's structure and ground state.", "r²SCAN puts the magnetic metals Cr, Fe and Co too low in energy beside many of their compounds, so one that has been made can seem unstable, most of all where that element is among its competing phases.", "r²SCAN can give a metal moments that are too large, or that the real one lacks, and can choose the wrong order."], "structure": {"cell": {"a": 4.052, "c": 17.918}, "sites": [["Fe", "6c", 0, 0, 0.1363], ["Fe", "6c", 0, 0, 0.4324], ["Co", "3a", 0, 0, 0], ["Ge", "6c", 0, 0, 0.2768]], "relaxed_in": "r²SCAN", "starting_structure": "a calculated one from the Alexandria database"}, "values": {"unscreened_plasma_energy_of_free_electrons_eV": 5.47, "least_unscreened_plasma_energy_over_polarisations_eV": 4.89, "polarisation_of_plasmon_and_onset": "across c", "lowest_plasmon_eV": 19.25, "interband_onset_eV": null, "reflectance_percent": {"450 nm": 50, "550 nm": 55, "633 nm": 57, "650 nm": 57}, "permittivity_at_633_nm": {"ε1": -1.3, "ε2": 22}, "interband_ε2": {"0.5 eV": 43, "0.75 eV": 26, "1 eV": 19, "1.25 eV": 18, "1.5 eV": 19, "2 eV": 21, "3 eV": 12, "5 eV": 9.5}, "plasmonic_quality_−ε1/ε2_at_633_nm": 0.06, "colour_CIELAB": {"L*": 79, "a*": -1, "b*": 5, "C*": 5}, "sunlight_absorbed_by_an_opaque_piece_percent": 41, "daylight_through_a_10_nm_film_percent": 22, "width_of_hyperbolic_range_eV": 0.0, "absorption_of_a_small_sphere_in_water_um2_per_um3": {"400 to 700 nm": 16, "700 to 1350 nm": 6.1}, "mean_interband_ε2_from_800_to_2500_nm": 23}, "ground_state": {"method": "r²SCAN", "program": "dft", "energy_above_hull_meV_per_atom": 100, "magnetic_order": "ferromagnetic"}, "notes_on_the_results": {"notes": ["The DFT code found the electrons' ground state again for the spectrum, with its own PAW datasets, at the structure that an earlier build had relaxed. The spectrum's ε₁ includes, at each photon energy, the part from the empty bands above those that are summed, and from the atoms' cores where their datasets allow that.", "The free electrons' plasma energy is 5.47 eV (5.7 across c and 4.9 along c). The plasmon is given for light polarised across c, where the crystal conducts best. That polarisation's ε₁ first rises through zero at 1.59 eV, but with an ε₂ of 19 that is too damped to count as a plasmon. The lowest zero that is sharp, or has little loss, is the plasmon at 19.25 eV.", "Up to 8 eV, the mean ε₂ of the transitions between bands has a local peak of 24 at 1.8 eV. For light polarised across c, the ε₂ of the transitions between bands is already over 1 at 0.3 eV, the lowest energy that is looked at, so no onset is given. A clear window, in which it stays under 1 just above the plasmon, is looked for only where the plasmon lies under 5 eV.", "The absorption of a small sphere of it in water has no strong, clear peak between 0.5 and 5 eV, but rises to 46 μm² per μm³ by 5 eV. The sphere's plasmon needs ε₁ near −3.5 and a small ε₂.", "From 2.97 eV to 3.75 eV, ε₁ is negative for one polarisation and positive for another, and that is the widest of several such stretches. But to count as hyperbolic it has to be larger in size than ε₂ in both, and no such range is 0.05 eV wide. Within that stretch it comes nearest at 3.00 eV, where ε is −0.46 + 13i across c and 0.41 + 11i along c.", "ε₁ only grazes zero at the plasmon of 19.25 eV, so a small change in ε₁ would remove that crossing. At energies just above the plasmon it stays under 0.01, and it turns negative again at 19.53 eV. Its widest positive stretch after that is from 19.73 eV to the spectrum's end, at 24.00 eV."]}, "run_times": {"this_property": ["r²SCAN single point with independent-particle optics (7 atoms, 1,350 k-points, 53 empty bands, k·p interpolation between the k-points, spin-polarised): 2.8 min on 16 vCPUs (Intel Xeon)."]}}